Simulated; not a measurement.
{"property": "how strain changes a hop's barrier", "host": "zinc-blende GaAs", "formula": "GaAs", "defect": "an interstitial Zn", "symbol": "Zn_i", "method": "Plane-wave PAW DFT, in a supercell of 256 sites with one k-point away from Γ, Gaussian smearing of 0.01 eV and no symmetry, at 0 K and without vibrations, dispersion or spin–orbit coupling. The starts are the lowest form and the highest saddle of the lowest path for long-range travel that a search with elastic bands had found in r²SCAN, without strain and with an older build. r²SCAN relaxed the atoms to 0.005 eV/Å without strain, and to 0.01 at each strain of the series. The saddle, to twice those forces, came from a minimum-mode search that tested its curvature and order once but not its ends, and was mostly followed by relaxations across that mode and our own Newton steps along it. HSE06 and PBEsol each moved the atoms again, without strain. Each method has its own lattice and elastic constants, and its cutoff's middle is 450 eV in r²SCAN, 390 eV in HSE06 and 390 eV in PBEsol. Each relaxed cell was searched for lower electronic states. A strained one starts from the unstrained structure and magnetic order, so another form may come lower under strain. Dipoles come from the stress less the perfect supercell's, averaged over the defect's own symmetry.", "known_error": "This kind missed its check against measurements. The main methods missed five measured migration volumes, all small, by 93% of their mean size on average. Only one was in a host with a gap, germanium, where r²SCAN has the right sign but over twice the size. No saddle's anisotropy was checked. A migration volume can depend on the supercell's size, mostly in oxides and Ge. In r²SCAN a larger supercell changed 13 of 77 migration volumes by over 10% and 0.5 Å³, with a median of 19% among those. Ten of them were among the 32 in oxides, and two among the five in Ge.", "definitions": "Strain and stress are positive in tension. The conventional cell's a lies along x and its b in the plane of x and y, and tensors are listed as xx, yy, zz, yz, xz and xy. The elastic dipole is minus the formation energy's slope in the strain, with the atoms' chemical potentials fixed. The relaxation volume is that energy's slope in the pressure, where 1 Å³ is 6.24 meV/GPa. It's the crystal's change of volume at a fixed number of sites. An atom's listed neighbours are only its nearest, and may leave out bonds that are over about a tenth longer. The barrier is the saddle's energy over the lowest form's, which needn't lie beside it, and leaves out the defect's formation. The migration dipole is the saddle's less the mean over the lowest form's orientations, and a positive migration volume means that pressure raises the barrier. Under biaxial strain the crystal is a film on the named plane with a free face, and under uniaxial stress a bar along the named direction with free sides, both by linear elasticity. Slopes are for the printed orientation under each equivalent plane or direction. The series takes at each sign the one that lowers the energy most, as if the defect could turn, and does so for the form and the saddle separately, so it gives the easiest copy of this hop, which needn't be enough for long-range travel. The barrier's slopes hold only while a strain splits the lowest form's orientations by less than kT.", "notes": ["In its lowest form the added Zn has taken a site of Ga, and the atom between the sites is the Ga that it ousted.", "Another path's top lay within 0.15 eV of this saddle, and could come lower under strain.", "This charge needn't be the stable one at a given Fermi level."], "host_crystal": {"space_group": "F-43m", "a_b_c_Å": {"r²SCAN": [5.668, 5.668, 5.668], "HSE06": [5.684, 5.684, 5.684], "PBEsol": [5.659, 5.659, 5.659]}, "volume_per_atom_Å3": {"r²SCAN": 22.76, "HSE06": 22.95, "PBEsol": 22.66}, "bulk_modulus_GPa": {"r²SCAN": 72, "HSE06": 72, "PBEsol": 69}, "elastic_constants_in_r²SCAN_GPa": {"C11": 117, "C12": 50, "C44": 60}, "band_gap_eV": {"r²SCAN": 0.96, "HSE06": 1.28, "PBEsol": 0.43}, "gap_under_pressure_meV_per_GPa": {"r²SCAN": 110.7, "HSE06": 117.0, "PBEsol": 107.0}}, "lowest_form": {"charge": 0, "net_spin_μB": 0, "structure_in_r²SCAN": {"point_group_within_0.04_Å": "3m", "in_words": "One Zn has 1 As at 2.34 Å, 1 Ga at 2.50 Å and 3 As at 2.58 Å, and lies 0.28 Å from a site of Ga, which in the perfect crystal has 4 neighbours at a mean 2.45 Å. One Ga lies between the sites, with 1 Zn at 2.50 Å, 3 Ga at 2.67 Å and 3 As at 2.75 Å.", "nearest_atoms_Å": ["Ga -0.72 -0.72 0.72", "Zn 0.72 0.72 -0.72", "As 2.07 2.07 -2.07", "As 2.02 -0.85 0.85", "As -0.85 2.02 0.85", "As -0.85 -0.85 -2.02", "Ga -2.35 -2.35 -0.63", "Ga 0.63 -2.35 2.35", "Ga -2.35 0.63 2.35"]}, "Bader_charges_and_volumes_in_r²SCAN": "Zn +0.53 e and 15.8 Å³; Ga +0.33 e and 15.9 Å³; the perfect host's As -0.77 e and 28.9 Å³; the perfect host's Ga +0.77 e and 16.6 Å³", "elastic_dipole_eV": {"r²SCAN": [8.0, 8.0, 8.0, -0.5, -0.5, 0.5], "HSE06": [8.3, 8.3, 8.3, -0.4, -0.4, 0.4], "PBEsol": [7.2, 7.2, 7.2, -0.2, -0.2, 0.2]}, "relaxation_volume_Å3": {"r²SCAN": 17.8, "HSE06": 18.5, "PBEsol": 16.7}}, "saddle": {"charge": 0, "net_spin_μB": 0, "structure_in_r²SCAN": {"point_group_within_0.04_Å": "m", "in_words": "One Zn lies between the sites, with 1 As at 2.47 Å, 2 Ga at 2.60 to 2.71 Å, 2 As at 2.69 Å and 2 Ga at 2.86 Å. One Ga has 3 As at 2.40 to 2.53 Å and 1 Zn at 2.60 Å, and lies 1.06 Å from a site of Ga, which in the perfect crystal has 4 neighbours at a mean 2.45 Å.", "nearest_atoms_Å": ["Ga 0.25 0.90 -0.90", "Zn -0.25 -0.90 0.90", "As 2.32 1.76 -1.77", "As 2.19 -1.17 1.17", "As -0.81 -1.25 -1.70", "As -0.81 1.70 1.25", "Ga 0.83 -2.65 2.65", "Ga -2.19 -2.67 -0.23", "Ga -2.19 0.23 2.67"]}, "Bader_charges_and_volumes_in_r²SCAN": "Zn +0.33 e and 15.3 Å³; Ga +0.53 e and 18.3 Å³", "elastic_dipole_eV": {"r²SCAN": [11.1, 6.9, 6.9, -0.7, -0.6, 0.6], "HSE06": [11.1, 6.9, 6.9, -0.7, -0.7, 0.7], "PBEsol": [10.1, 6.1, 6.1, 0.0, -1.0, 1.0]}, "relaxation_volume_Å3": {"r²SCAN": 18.4, "HSE06": 18.4, "PBEsol": 17.2}}, "hop": {"largest_moves_between_its_ends": "Zn by (1.6, 1.3, -1.3) Å and Ga by (-1.3, 1.2, -1.2) Å", "barrier_eV": {"r²SCAN": 1.25, "HSE06": 1.32, "PBEsol": 1.13}, "migration_dipole_eV": {"r²SCAN": [3.1, -1.1, -1.1, -0.7, -0.6, 0.6], "HSE06": [2.8, -1.4, -1.4, -0.7, -0.7, 0.7], "PBEsol": [2.9, -1.1, -1.1, 0.0, -1.0, 1.0]}, "migration_volume_Å3": {"r²SCAN": 0.6, "HSE06": -0.1, "PBEsol": 0.5}, "slopes_of_the_barrier": {"meV_per_%_of_biaxial_strain": {"(0 0 1), (0 1 0)": {"r²SCAN": -29, "HSE06": -25, "PBEsol": -27}, "(1 0 0)": {"r²SCAN": 49, "HSE06": 52, "PBEsol": 48}}, "meV_per_%_of_strain_under_uniaxial_stress": {"[1 1 0], [1 0 -1]": {"r²SCAN": -21, "HSE06": -20, "PBEsol": -23}, "[1 -1 0], [1 0 1]": {"r²SCAN": -8, "HSE06": -5, "PBEsol": -4}, "[0 1 1]": {"r²SCAN": 31, "HSE06": 32, "PBEsol": 24}, "[0 1 -1]": {"r²SCAN": 17, "HSE06": 19, "PBEsol": 24}}}, "classical_rates_with_an_assumed_prefactor_of_1e13_per_s": {"at_400_°C": {"log10_of_hops_per_s": {"r²SCAN": 3.6, "HSE06": 3.1, "PBEsol": 4.5}, "factor_at_1_GPa_of_pressure": {"r²SCAN": 0.93, "HSE06": 1.0, "PBEsol": 0.95}, "range_of_the_methods_in_decades": 1.4}}}, "agreement_of_the_methods": "Each of the defect's volumes and slopes has 3 methods. Of the 9 that aren't close to zero, they differ on the sign of 1 (the migration volume), and their range is a median 14% of the largest size.", "series_in_r²SCAN": {"hydrostatic_pressure": {"volume_change_%": [-1.5, 0.0, 1.5], "pressure_GPa": [1.13, 0.0, -1.05], "lowest_form": {"change_in_formation_energy_meV": [123, 0, -118], "mean_distance_from_Zn_to_its_4_nearest_As_Å": [2.508, 2.521, 2.533]}, "saddle": {"change_in_formation_energy_meV": [125, 0, -125], "mean_distance_from_Zn_to_its_3_nearest_As_Å": [2.603, 2.613, 2.623]}, "barrier_eV": [1.253, 1.251, 1.244]}, "biaxial_strain_on_(0 0 1)_unless_another_is_named": {"strain_%": [-2.0, -1.0, 0.0, 1.0, 2.0], "stress_GPa": [-2.68, -1.29, 0.0, 1.2, 2.31], "volume_change_per_unit_strain": 1.15, "lowest_form": {"change_in_formation_energy_meV": [188, 93, 0, -91, -179], "mean_distance_from_Zn_to_its_4_nearest_As_Å": [2.502, 2.511, 2.521, 2.531, 2.541]}, "saddle": {"plane": ["(1 0 0)", "(1 0 0)", null, "(0 0 1)", "(0 0 1)"], "change_in_formation_energy_meV": [68, 38, 0, -127, -264], "mean_distance_from_Zn_to_its_3_nearest_As_Å": [2.601, 2.607, 2.613, 2.619, 2.623]}, "barrier_eV": [1.13, 1.196, 1.251, 1.215, 1.166]}, "uniaxial_stress_along_[1 1 0]_unless_another_is_named": {"strain_%": [-1.0, 0.0, 1.0], "stress_GPa": [-1.26, 0.0, 1.19], "volume_change_per_unit_strain": 0.56, "lowest_form": {"direction": ["[1 -1 0]", null, "[1 1 0]"], "change_in_formation_energy_meV": [39, 0, -51], "mean_distance_from_Zn_to_its_4_nearest_As_Å": [2.518, 2.521, 2.527]}, "saddle": {"direction": ["[0 1 1]", null, "[1 1 0]"], "change_in_formation_energy_meV": [12, 0, -77], "mean_distance_from_Zn_to_its_3_nearest_As_Å": [2.61, 2.613, 2.59]}, "barrier_eV": [1.223, 1.251, 1.224]}}, "run_times": ["r²SCAN relaxation and search for lower states of the perfect supercell, in the DFT code (256 atoms): 281 s on 32 vCPUs (AMD EPYC).", "r²SCAN relaxation and search for lower states, in the DFT code (257 atoms): 533 s on 32 vCPUs (AMD EPYC 9755).", "r²SCAN relaxations and searches for lower states under strain of the perfect supercell, in the DFT code, 6 runs (256 atoms): 476 to 838 s each on 32 vCPUs (AMD EPYC).", "r²SCAN relaxations and searches for lower states under strain, in the DFT code (257 atoms): 4,133 s on 32 vCPUs (AMD EPYC 9755).", "r²SCAN saddle search and search for lower states, in the DFT code (257 atoms): 5,521 s on 32 vCPUs (AMD EPYC 9755).", "r²SCAN saddle searches and searches for lower states under strain, in the DFT code (257 atoms): 10,402 s on 32 vCPUs (AMD EPYC).", "HSE06 relaxation and search for lower states of the perfect supercell, in the DFT code (256 atoms): 90 s on one H200.", "HSE06 relaxation and search for lower states, in the DFT code (257 atoms): 99 s on one H100.", "HSE06 saddle search and search for lower states, in the DFT code (257 atoms): 432 s on one H100.", "PBEsol relaxation and search for lower states of the perfect supercell, in the DFT code (256 atoms): 171 s on 32 vCPUs (AMD EPYC).", "PBEsol relaxation and search for lower states, in the DFT code (257 atoms): 354 s on 32 vCPUs (AMD EPYC 9755).", "PBEsol saddle search and search for lower states, in the DFT code (257 atoms): 489 s on 32 vCPUs (AMD EPYC 9755)."]}